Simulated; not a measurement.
{"step": "Ir(hfac)(CO)2* → Ir(hfac)(CO)* + CO*", "covered_by": "CO*, 9 in the cell, or 5.6 a nm²", "abbreviations": {"hfac": "hexafluoroacetylacetonate, C5HO2F6"}, "face": "Ir(111)", "about": "Part of a network of reactions for the thermal atomic layer deposition of Ir on itself. The slab was cut from the crystal at rev-vdW-DF2's lattice (a = 3.859 Å), and is 11.1 Å thick, with its lowest 67% of atoms held. In rev-vdW-DF2's tests of this slab with Cl, CO and an adatom, a finer k-mesh than the energies' moved an energy of adsorption by up to 0.02 eV (1.0%), a wider cell (where the site was the same) by 0.05 eV (2.3%), and more held layers by 0.06 eV (2.9%), where the percentages are of those energies' mean size.", "method": "Plane-wave PAW DFT in our DFT code. rev-vdW-DF2 made the structures and vibrations, from starts that learned potentials proposed, and r²SCAN+rVV10, optB88-vdW and RPBE are single points on those structures. optB88-vdW is close kin to rev-vdW-DF2, so their agreement shows little. RPBE has no dispersion, so it binds large fragments too weakly, to the slab and to each other. A star marks what is adsorbed. Energies are electronic, with no zero-point energy unless they say so. PET-MAD ran with D3 dispersion. The slab is Ir150, with its lowest 100 atoms held, in a cell of 1.61 nm² by 30 Å, with a dipole correction. Its k-mesh is 2×2 shifted for structures and 3×3 shifted for energies, which are extrapolated from a Gaussian smearing of 0.2 eV. Each energy had a search for lower electronic states. rev-vdW-DF2's also tested for a magnet, and the other methods have spin only where it found one. In a bond or a structure the slab's atoms are marked (s) and the layer's (l), and z is from the slab's highest atom under the layer alone. Atoms count as bonded within 1.22 times the sum of their covalent radii plus 0.1 Å, and hollows of different stacking aren't told apart. Wavenumbers are with the slab held still, so by the reduced mass the stretch of a bond to one of its atoms is too low, by up to about half where that atom is much the lighter. The layer is held still too, so the stretch of a heavy atom's bond to one of its light atoms can be several times too low. The layer's copies are spectators, and whatever the equation names is added to them. Every structure has that same count, which stay whole on the slab but are arranged anew, and its energy is taken against the layer alone, as its own search arranged it, which needn't be the lowest way. What is added can squeeze the spectators into the rest of a small cell, which can cost more than on a wide face at this coverage. Only a metal atom that is added, bare or in a complex, may bond to spectators, and not if one of its ligands is their like. Any other bond to one counts as another species, and so as another step. Whether such a layer would form, or last at a process's temperature, isn't tested here. Each reactant and product is at its lowest found, in a cell of its own with the whole layer. But Ir(hfac)(CO)2* was sought by landing the free molecule, so a lower form may lie behind a barrier. A path may pass through such a form, and the values still count from the given one.", "the_layer_alone_in_rev-vdW-DF2": {"copies_by_their_bonds": {"C to 1 Ir": 9}}, "search": "The learned potential PET-MAD began 18 scans and 40 guesses with the bonds half made, tried tops in 64 further arrangements of the spectators, and refined the lowest. DFT tried 2 of its lowest paths, and a lower one may exist. Moves between sites, of the spectators too, are taken to be faster than the step.", "known_errors": ["Against 15 barriers of small molecules on Ru, Rh, Ir and NiAl, derived from measurements (three are those of functionals that match molecular beams, one of them RPBE), the mean absolute error was 0.41 eV (46% of the mean size) in rev-vdW-DF2, 0.50 (55%) in r²SCAN+rVV10, 0.35 (39%) in optB88-vdW and 0.16 (18%) in RPBE. On average rev-vdW-DF2 put the 7 from the gas 0.56 eV (77%) too low, the 5 splittings on the surface 0.29 eV (31%) too low and the 3 recombinations 0.28 eV (22%) too high. In rev-vdW-DF2, 29 differences between them of over 0.2 eV (0.87 on average) were 58% off, and 86% had the right sign. So rev-vdW-DF2 missed our pass mark (0.2 eV and 25%, with differences under 50% off and 85% right in sign). RPBE met it. Trends between faces are barely tested. No measured case had a halogen, a precursor or a large ligand, or was on Mo or a silicide.", "In all 26 whole reactions that were checked against tabulated enthalpies (of metal halides, carbonyls and RuO₄), all four methods put the way from the gaseous precursor to the film too far uphill, by a mean 1.6 to 1.9 eV a molecule (47% to 57% of the mean size). Their spread doesn't show this error, and how it's shared among the steps is unknown.", "That check is of clean faces. Among spectators only two values were checked, water's binding among O on Ru and CO's barrier to burning among O on Rh (with 0.44 of a layer, against the measured 0.5), and the mean absolute error was 0.18 eV (20% of the mean size) in rev-vdW-DF2, 0.33 (37%) in r²SCAN+rVV10, 0.18 (21%) in optB88-vdW and 0.27 (30%) in RPBE. These are too few for a pass.", "A lower arrangement may exist. A fragment that is no step's reactant has seldom had such a start.", "Of 161 random states and tops on covered faces, a search twice as long from another seed found one lower by over 0.1 eV for 29 (18%), by 1.12 eV at most, and only a higher one for 25. It found one for 1 of the 2 that had none.", "In 14 random cases with no spin in the narrower cells, VASP's r²SCAN+rVV10 gave the saddles' heights over their two ends within 0.008 eV of this program's on average (1.0% of their mean size), and 0.04 eV at worst."], "outcome": "The top is a saddle that was converged on DFT's forces, with a negative curvature along its mode. DFT relaxations from its two sides gave the structures before and after it. Those could stop at 0.05 eV/Å, so either may be a shelf and no true minimum.", "top_above_the_reactants_eV": {"covered": {"rev-vdW-DF2": 0.21, "r²SCAN+rVV10": 0.15, "optB88-vdW": 0.21, "RPBE": 0.32, "range": "0.17 eV, 76% of their mean size (0.06 eV without RPBE)"}, "clean": {"rev-vdW-DF2": 0.32, "r²SCAN+rVV10": 0.28, "optB88-vdW": 0.3, "RPBE": 0.22}}, "top_above_the_free_molecule_eV": {"covered": {"rev-vdW-DF2": -1.31, "r²SCAN+rVV10": -2.25, "optB88-vdW": -1.39, "RPBE": 2.67, "range": "4.92 eV, 258% of their mean size (0.94 eV without RPBE)", "signs": "differ, but only by RPBE's"}, "clean": {"rev-vdW-DF2": -2.53, "r²SCAN+rVV10": -3.34, "optB88-vdW": -2.54, "RPBE": 0.15}}, "rise_of_the_top_from_the_clean_face_eV": {"rev-vdW-DF2": 1.22, "r²SCAN+rVV10": 1.08, "optB88-vdW": 1.15, "RPBE": 2.51, "range": "1.43 eV, 96% of their mean size (0.14 eV without RPBE)", "signs": "agree"}, "entrance": "PET-MAD pressed the molecule through the layer onto the slab and lifted it off in several ways, and DFT relaxed only the highest point of the lowest one or two, with the height of its centre held and springs that keep its bonds from stretching far, which can raise it. A point whose layer then moved by over 0.8 Å is passed over, so the easiest way in may be lower. It lay 4.2 Å from the slab, and at -0.31 eV against the free molecule in rev-vdW-DF2. So no clear barrier over the gas was seen, but the potential may hide one further in.", "rates": {"about": "By transition-state theory, at kT/h over the highest in free energy of the top and the two sides, with no tunnelling, diffusion or count of equivalent paths. Where two fragments meet, a constant is per site, and is to be multiplied by both coverages. The adsorbate's atoms vibrate harmonically on a rigid slab, with imaginary modes and those under 50 cm⁻¹ raised to that, which understates the entropy of what is loosely bound. They leave out the layer's own vibrations and the entropy of its arrangements. The products apart have no energy here, so no rise to them is counted.", "°C": [200, 300, 400], "forward": {"rev-vdW-DF2_zero_point_change_to_the_top_eV": -0.01, "rev-vdW-DF2_prefactor_over_the_top_at_300_°C_per_s": "3.7e+12", "log10_rate_constant_per_s": {"rev-vdW-DF2": [10.4, 10.8, 11.1], "r²SCAN+rVV10": [11.0, 11.3, 11.5], "optB88-vdW": [10.4, 10.8, 11.1], "RPBE": [9.2, 9.8, 10.3], "range": [1.8, 1.5, 1.2], "range_without_RPBE": [0.6, 0.5, 0.4]}}, "from_the_gas": {"about": "Of an ideal gas that is trapped at every collision, and then either leaves or takes this step, on 15 sites a nm². It assumes a free way to where the path begins, which may be a ready hole in the layer, so the real chance may be orders of magnitude lower.", "collisions_per_site_and_s_at_10_Pa": [3800.0, 3400.0, 3200.0], "log10_chance_per_collision_if_the_way_in_is_free": {"rev-vdW-DF2": [0.0, 0.0, 0.0], "r²SCAN+rVV10": [0.0, 0.0, 0.0], "optB88-vdW": [0.0, 0.0, 0.0], "RPBE": [-35.9, -30.9, -27.3], "range": [35.9, 30.9, 27.3], "range_without_RPBE": [0.0, 0.0, 0.0]}}}, "in_rev-vdW-DF2": {"apart": {"Ir(hfac)(CO)2*": "Ir to 3 Ir; C to 1 Ir (×3); O to 1 Ir"}, "along_the_path": {"before": {"eV_against_the_top_on_the_structures_mesh": -0.18, "parting_Ir1–C2_Å": 2.13, "bonded": "Ir to 2 Ir; C to 1 Ir (×3); O to 1 Ir"}, "top": {"eV_against_the_top_on_the_structures_mesh": 0.0, "parting_Ir1–C2_Å": 2.83, "bonded": "Ir to 3 Ir; C to 1 Ir (×3); O to 1 Ir"}, "after": {"eV_against_the_top_on_the_structures_mesh": -0.25, "parting_Ir1–C2_Å": 3.28, "bonded": "Ir to 3 Ir; C to 2 Ir; O to 1 Ir; C to 1 Ir (×2)"}}, "at_the_top": {"bonds_to_the_slab_Å": {"Ir1–Ir(s)": [2.63, 2.74, 2.99], "C2–Ir(s)": [1.88], "O6–Ir(s)": [2.09], "C7–Ir(s)": [2.16], "C8–Ir(s)": [2.2]}, "own_bonds_Å": {"C2–O3": 1.17, "Ir1–C4": 1.81, "C4–O5": 1.16, "Ir1–O6": 2.13, "O6–C7": 1.43, "C7–C8": 1.51, "C8–C10": 1.44, "Ir1–O11": 2.03, "C10–O11": 1.26, "C10–C12": 1.54, "C12–F13": 1.35, "C12–F14": 1.35, "C12–F15": 1.35, "C7–C16": 1.54, "C16–F17": 1.36, "C16–F18": 1.35, "C16–F19": 1.35}, "bader_charge_e": -0.64, "bader_charges_e": {"Ir1": 0.7, "C2": 0.9, "O3": -1.08, "C4": 0.95, "O5": -1.09, "O6": -0.97, "C7": 0.4, "C8": -0.09, "C10": 0.81, "O11": -1.02, "C12": 1.79, "F13": -0.64, "F14": -0.61, "F15": -0.62, "C16": 1.75, "F17": -0.61, "F18": -0.63, "F19": -0.64}, "work_function_eV": {"the_layer_alone": 6.1, "with_it": 6.1}, "wavenumbers_cm-1": "127i 22 46 59 61 73 75 86 90 96 101 121 138 151 173 190 212 242 249 269 283 344 375 401 445 446 466 471 501 503 511 520 552 561 573 592 635 676 702 746 785 852 894 983 1018 1065 1091 1108 1115 1130 1177 1209 1356 1484 1921 1985 2980", "to_the_nearest_spectators_Å": ["F13–O(l) 2.66", "F19–O(l) 2.76", "F15–O(l) 2.90"], "structure_Å": "Ir1 0.00 0.00 2.12; C2 2.67 0.83 1.68; O3 3.17 0.94 2.72; C4 0.21 1.68 2.77; O5 0.44 2.70 3.27; O6 0.10 -2.10 1.77; C7 -0.96 -3.06 1.83; C8 -2.31 -2.39 1.95; H9 -3.10 -3.14 2.10; C10 -2.50 -1.27 2.83; O11 -1.66 -0.40 3.20; C12 -3.87 -1.05 3.52; F13 -4.81 -1.90 3.04; F14 -3.75 -1.27 4.84; F15 -4.30 0.21 3.33; C16 -0.67 -3.99 3.02; F17 -0.69 -3.28 4.18; F18 -1.61 -4.96 3.12; F19 0.54 -4.58 2.93; Ir(s) 0.32 -1.77 -0.27; Ir(s) -1.04 0.62 -0.23; Ir(s) 1.71 0.64 0.07; Ir(s) -1.03 -4.06 -0.09; Ir(s) -2.48 -1.73 -0.14; O(l) -6.45 -3.99 2.96; O(l) 2.83 -6.11 2.95; O(l) -5.48 2.82 2.95"}}, "notes": ["In RPBE the reactant lies above the free molecule at this structure, so barriers and rates from that state mean little there."], "run_times": ["a search for a fragment's layers with the learned potential PET-MAD (212 atoms): 5,103 s on 16 vCPUs (AMD EPYC).", "anneals by molecular dynamics, and relaxations with a learned potential, and not DFT (168 atoms): 141 s on one shared H100.", "relaxations with a learned potential, and not DFT (168 atoms): 1 s on one shared H100.", "rev-vdW-DF2 relaxation of a slab in our DFT code, 4 runs (168 atoms): 200 to 463 s each on 16 vCPUs (AMD EPYC, Intel Xeon).", "a run of our DFT code that needed more memory, 3 runs (168 to 187 atoms): 399 to 694 s each on 16 vCPUs (Intel Xeon).", "rev-vdW-DF2 single point on a slab in our DFT code, with a search for lower electronic states, 3 runs (168 to 187 atoms): 722 to 1,803 s each on 32 vCPUs (AMD EPYC, Intel Xeon).", "a search for a fragment's poses with the learned potential PET-MAD (169 atoms): 2,943 s on 16 vCPUs (AMD EPYC).", "a search for a step's saddles with the learned potential PET-MAD, 2 runs (169 to 187 atoms): 1,190 to 3,198 s each on 16 vCPUs (AMD EPYC, Intel Xeon).", "a search for a fragment's poses among spectators with the learned potential PET-MAD (187 atoms): 4,409 s on 16 vCPUs (Intel Xeon).", "rev-vdW-DF2 search for a saddle and its ends in our DFT code, with the learned potential PET-MAD choosing the steps (187 atoms): 2,443 s on 16 vCPUs (AMD EPYC).", "r²SCAN+rVV10 single point on a slab in our DFT code, with a search for lower electronic states, 2 runs (168 to 187 atoms): 980 to 2,823 s each on 16 vCPUs (Intel Xeon).", "optB88-vdW single point on a slab in our DFT code, with a search for lower electronic states, 2 runs (168 to 187 atoms): 270 to 330 s each on 16 vCPUs (AMD EPYC, Intel Xeon).", "RPBE single point on a slab in our DFT code, with a search for lower electronic states, 2 runs (168 to 187 atoms): 236 to 327 s each on 16 vCPUs (AMD EPYC, Intel Xeon).", "rev-vdW-DF2 single point on a slab in our DFT code, with a search for lower electronic states (168 atoms): 275 s on 16 vCPUs (Intel Xeon).", "rev-vdW-DF2 force constants of an adsorbate by finite differences in our DFT code, 4 runs (187 atoms): 1,260 to 4,010 s each on 16 vCPUs (AMD EPYC, Intel Xeon)."]}